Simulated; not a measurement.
{"formula": "NaSr2LaSe4", "space_group": "P2/m", "property": "electric field gradients and quadrupole couplings", "method": {"name": "r²SCAN+rVV10", "program": "dft", "known_error": "In our tests on 74 crystals, 83 quadrupole couplings of various elements lay typically 10% from the measured ones, and within 25% four times in five, though small ones can be far off."}, "notes": ["The gradients are for atoms at rest. Vzz is the tensor's principal value of largest size. A coupling is the size of eQVzz/h, for the isotope's tabulated quadrupole moment Q (Stone, IAEA, INDC(NDS)-0833, 2021). A site's number counts its element's sites in the structure's order.", "The remaining notes are on the crystal's structure and ground state.", "The gap in r²SCAN+rVV10 is typically 20 to 30% too narrow, by our tests."], "values": {"sites": {"Na": {"Vzz_1e21_V_per_m2": 0.078, "asymmetry": 0.13, "Vzz_axis": "at 32° to its shortest bond (to Se)", "isotope": "23Na", "quadrupole_coupling_size_MHz": 0.196, "highest_NQR_line_MHz": 0.098}, "Sr1": {"Vzz_1e21_V_per_m2": -2.09, "asymmetry": 0.26, "isotope": "87Sr", "quadrupole_coupling_size_MHz": 15.4, "highest_NQR_line_MHz": 2.55}, "Sr2": {"Vzz_1e21_V_per_m2": 1.43, "asymmetry": 0.0, "isotope": "87Sr", "quadrupole_coupling_size_MHz": 10.5, "highest_NQR_line_MHz": 1.75}, "La": {"Vzz_1e21_V_per_m2": -6.0, "asymmetry": 0.33, "isotope": "139La", "quadrupole_coupling_size_MHz": 29.9, "highest_NQR_line_MHz": 6.34}, "Se1": {"Vzz_1e21_V_per_m2": -3.36, "asymmetry": 0.07}, "Se2": {"Vzz_1e21_V_per_m2": 0.58, "asymmetry": 0.53}}}, "structure": {"cell": {"a": 7.48, "b": 4.383, "c": 7.514, "beta": 108.89}, "sites": [["Na", "1a", 0, 0, 0], ["Sr", "1f", 0, 0.5, 0.5], ["Sr", "1g", 0.5, 0, 0.5], ["La", "1e", 0.5, 0.5, 0], ["Se", "2m", 0.255, 0, 0.7595], ["Se", "2n", 0.2556, 0.5, 0.2452]], "relaxed_in": "r²SCAN+rVV10", "starting_structure": "a calculated one from the Alexandria database"}, "ground_state": {"method": "r²SCAN+rVV10", "program": "dft", "energy_above_hull_meV_per_atom": 25, "magnetic_order": "none"}, "run_times": {"this_property": ["r²SCAN+rVV10 single point with electric field gradients (8 atoms, 168 k-points): 52 s on 4 vCPUs (Intel Xeon)."]}}